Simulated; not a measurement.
{"formula": "RuAuAl2", "space_group": "Cmmm", "property": "plasma frequency and Fermi velocity", "method": {"name": "r²SCAN", "program": "The DFT code and BoltzTraP2 26.3.1", "known_error": "In our tests on 28 metals, its plasma frequencies missed the measured ones by 13% in the median and were mostly too high, most of all in the magnets Fe and FeSn, at 1.7 and 2.6 times the measured."}, "notes": ["BoltzTraP2 interpolated the bands from 584 irreducible k-points. The sums over the Fermi surface are at 300 K, without spin–orbit coupling. The plasma frequency is Drude's, unscreened. All electrons are taken to have one mean free path λ, which isn't calculated. Correlations that make electrons heavier are left out."], "caution": "The crystal's structure or ground state is in some doubt; see the notes after the results.", "structure": {"cell": {"a": 5.817, "b": 6.394, "c": 3.096}, "sites": [["Ru", "2a", 0, 0, 0], ["Au", "2b", 0.5, 0, 0], ["Al", "4f", 0.25, 0.25, 0.5]], "relaxed_in": "r²SCAN", "starting_structure": "a calculated one from the Alexandria database"}, "values": {"plasma_frequency_eV": 5.84, "rms_fermi_velocity_1e5_m_per_s": 7.69, "resistivity_times_mean_free_path_1e-16_ohm_m2": 11.6, "lowest_plasma_frequency_eV": 4.61, "highest_plasma_frequency_eV": 7.34, "resistivity_times_mean_free_path_along_best_axis_1e-16_ohm_m2": 7.24, "resistivity_times_mean_free_path_along_worst_axis_1e-16_ohm_m2": 18.8}, "ground_state": {"method": "r²SCAN", "program": "dft", "energy_above_hull_meV_per_atom": 94, "magnetic_order": "none"}, "notes_on_the_results": {"notes": ["The plasma frequency is 7.34 eV along b, 5.20 along c and 4.61 along a, with a root mean square of 5.84. On their own k-mesh, these sums have 0.32 states per eV and atom at the Fermi level.", "The resistivity times λ is 7.24 × 10⁻¹⁶ Ω m² along b, 14.6 along c and 18.8 along a, with a harmonic mean of 11.6.", "The remaining notes are on the crystal's structure and ground state.", "Another structure of this formula, one from Alexandria in space group P4/mmm, lies 79 meV per atom below the crystal."]}, "run_times": {"this_property": ["r²SCAN single point with band energies, 3 runs (4 atoms, 792 k-points): from 9 s (bands at 584 k-points) to 20 s (bands at 225 k-points) on 4 vCPUs (Intel Xeon), summing to 39 s.", "BoltzTraP2, band interpolation and Boltzmann transport, 2 runs (4 atoms, 3 bands): 8 s (584 irreducible k-points) and 9 s (225 irreducible k-points) on 4 vCPUs (AMD EPYC).", "Together these used 3.7 vCPU-minutes."]}}